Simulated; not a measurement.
{"fragment": "Al(CH3)2F", "formula": "AlC2H6F", "face": "Mo(321)", "about": "Part of a network of reactions for the thermal atomic layer deposition of Mo on itself. The slab was cut from the crystal at rev-vdW-DF2's lattice (a = 3.149 Å), and is 8.2 Å thick, with its lowest 45% of atoms held. It has narrow (110) terraces, between close-packed steps. In rev-vdW-DF2's tests of this slab with Cl, CO and an adatom, a finer k-mesh than the energies' moved an energy of adsorption by up to 0.02 eV (0.9%), a wider cell (where the site was the same) by 0.010 eV (0.5%), and more held layers by 0.007 eV (0.4%), where the percentages are of those energies' mean size.", "method": "Plane-wave PAW DFT. rev-vdW-DF2 made the structures and vibrations, from starts that learned potentials proposed, and r²SCAN+rVV10, optB88-vdW and RPBE are single points on those structures. optB88-vdW is close kin to rev-vdW-DF2, so their agreement shows little, and RPBE has no dispersion, so it binds large fragments too weakly. A star marks what is adsorbed. Each fragment is alone in its cell on a clean face, where a film that grows is crowded and rough. Energies are electronic, with no zero-point energy unless they say so. The slab is Mo66, with its lowest 30 atoms held, in a cell of 1.11 nm² by 25 Å, with a dipole correction. Its k-mesh is 2×2 shifted for structures and 3×3 for energies, which are extrapolated from a Gaussian smearing of 0.2 eV. Each energy had a search for lower electronic states. rev-vdW-DF2's also tested for a magnet, and the other methods have spin only where it found one. Free molecules and solids were relaxed in rev-vdW-DF2 too, in cells and meshes of their own, and each method has one cutoff for them and the slab. Atoms count as bonded within 1.22 times the sum of their covalent radii plus 0.1 Å, and hollows of different stacking aren't told apart. Wavenumbers are with the slab held still, so by the reduced mass the stretch of a bond to one of its atoms is too low, by up to about half where that atom is much the lighter.", "search": "The learned potential PET-MAD relaxed 112 starts, which were made by docking it at random sites. It then tried 64 changes to the lowest. Another learned potential relaxed 144 more starts. DFT relaxed 5 of the proposed structures.", "known_errors": ["Against 9 binding energies of H, O and small molecules on Ru, Rh and Ir, derived from measurements, the mean absolute error was 0.33 eV (29% of the mean size) in rev-vdW-DF2, 0.49 (43%) in r²SCAN+rVV10, 0.33 (29%) in optB88-vdW and 0.29 (25%) in RPBE. In rev-vdW-DF2, all of them were too strong. RPBE's error is mostly that of NH₃ and two alkanes, which it binds too weakly or not at all. In rev-vdW-DF2, 7 differences between them of over 0.2 eV (0.61 on average) were 25% off, and 100% had the right sign. So rev-vdW-DF2 missed our pass mark (0.2 eV and 25%, with differences under 50% off and 85% right in sign). Trends between faces are barely tested. No measured case had a halogen, a precursor or a large ligand, or was on Mo or a compound.", "In all 26 whole reactions that were checked against tabulated enthalpies (of metal halides, carbonyls and RuO₄), all four methods put the way from the gaseous precursor to the film too far uphill, by a mean 1.6 to 1.9 eV a molecule (47% to 57% of the mean size). Their spread doesn't show this error, and how it's shared among the steps is unknown.", "A random 75 early fragments were searched again, about three times as hard and from another seed. In rev-vdW-DF2 that found a state over 0.1 eV lower (3% of a mean formation energy) in 6 of them, by at most 0.8 eV. The larger ones among them had had about 50 to 65 starts on PET-MAD, where later ones have 112."], "first_starts_that_became_something_else_on_PET-MAD": {"Al(CH3)F* + CH3*": 8, "AlF* + 2 CH3*": 1}, "adsorption_energy_eV": {"reaction": "Al(CH3)2F(g) → Al(CH3)2F*", "rev-vdW-DF2": -2.39, "r²SCAN+rVV10": -2.83, "optB88-vdW": -2.31, "RPBE": -1.3, "range": "1.53 eV, 69% of their mean size (0.52 eV without RPBE)", "signs": "agree"}, "formation_energy_eV": {"reaction": "Al(solid) + 2 CH4(g) + HF(g) → Al(CH3)2F* + 1.5 H2(g)", "rev-vdW-DF2": -2.48, "r²SCAN+rVV10": -2.83, "optB88-vdW": -2.65, "RPBE": -1.26, "range": "1.57 eV, 68% of their mean size (0.35 eV without RPBE)", "signs": "agree"}, "desorption": {"about": "Whole, by detailed balance with an ideal gas, assuming that every collision sticks with no barrier, on 15 sites a nm². It may react sooner. The adsorbate's atoms vibrate harmonically on a rigid slab, with imaginary modes and those under 50 cm⁻¹ raised to that, which understates the entropy of what is loosely bound.", "°C": [200, 300, 400], "rev-vdW-DF2_zero_point_change_on_adsorbing_eV": -0.01, "free_energy_of_adsorption_at_10_Pa_eV": {"rev-vdW-DF2": [-0.97, -0.68, -0.39], "r²SCAN+rVV10": [-1.42, -1.13, -0.84], "optB88-vdW": [-0.9, -0.6, -0.31], "RPBE": [0.12, 0.41, 0.7]}, "log10_rate_constant_per_s": {"rev-vdW-DF2": [-6.4, -2.0, 1.0], "r²SCAN+rVV10": [-11.1, -6.0, -2.4], "optB88-vdW": [-5.6, -1.4, 1.6], "RPBE": [5.2, 7.5, 9.1], "range": [16.3, 13.5, 11.5], "range_without_RPBE": [5.5, 4.6, 4.0]}}, "in_rev-vdW-DF2": {"bonded": "Al to 5 Mo; C to 1 Mo; F to 1 Mo", "bonds_to_the_slab_Å": {"Al1–Mo(s)": [2.7, 2.74, 2.92, 2.97, 3.25], "C2–Mo(s)": [2.29], "F10–Mo(s)": [2.22]}, "own_bonds_Å": {"Al1–C2": 2.21, "Al1–C6": 2.0, "Al1–F10": 1.84}, "bader_charge_e": -0.32, "bader_charges_e": {"Al1": 1.89, "C2": -0.65, "C6": -0.73, "F10": -0.86}, "work_function_eV": {"clean": 4.45, "with_it": 4.24}, "d_band_centre_of_the_bonded_atoms_when_clean_eV": -0.19, "largest_move_of_a_slab_atom_Å": 0.12, "wavenumbers_cm-1": "79 102 116 152 175 198 214 219 235 272 315 397 460 554 581 602 620 626 1184 1200 1324 1340 1379 1389 2679 2793 2930 2932 2983 3000", "poses_and_their_eV_above_it_on_the_structures_mesh": [["Al to 5 Mo; C to 1 Mo; F to 1 Mo", 0.0], ["Al to 4 Mo; C to 1 Mo; F to 1 Mo", 0.02], ["Al to 5 Mo; C to 1 Mo; F to 1 Mo", 0.21]], "structure_Å": "Al1 0.00 0.00 1.13; C2 -0.17 -1.90 2.25; H3 0.81 -2.32 2.52; H4 -0.94 -2.71 2.33; H5 -0.47 -1.21 3.06; C6 1.52 0.83 2.13; H7 2.46 1.18 1.62; H8 1.89 0.10 2.87; H9 1.13 1.72 2.64; F10 -1.63 0.47 1.82; Mo(s) -0.72 0.32 -1.49; Mo(s) 1.29 -1.55 -1.42; Mo(s) 2.22 0.86 -0.65; Mo(s) -2.70 -0.40 0.07; Mo(s) -0.66 -2.39 0.07"}, "run_times": ["a search for a fragment's poses with the learned potential PET-MAD (76 atoms): 693 s on 16 vCPUs (Intel Xeon).", "relaxations with a learned potential, and not DFT (76 atoms): 32 s on one shared H100.", "rev-vdW-DF2 relaxation of a slab, 6 runs (66 to 76 atoms): 29 to 680 s each on 16 vCPUs (AMD EPYC, Intel Xeon).", "rev-vdW-DF2 single point on a slab, with a search for lower electronic states, 4 runs (66 to 76 atoms): 16 to 1,259 s each on 16 vCPUs (AMD EPYC, Intel Xeon).", "r²SCAN+rVV10 single point on a slab, with a search for lower electronic states, 2 runs (66 to 76 atoms): 117 to 357 s each on 16 vCPUs (AMD EPYC, Intel Xeon).", "optB88-vdW single point on a slab, with a search for lower electronic states, 2 runs (66 to 76 atoms): 36 to 97 s each on 16 vCPUs (AMD EPYC, Intel Xeon).", "RPBE single point on a slab, with a search for lower electronic states, 2 runs (66 to 76 atoms): 34 to 47 s each on 16 vCPUs (AMD EPYC).", "rev-vdW-DF2 force constants of an adsorbate by finite differences in the DFT code, 2 runs (76 atoms): 449 to 2,317 s each on 16 vCPUs (AMD EPYC, Intel Xeon)."]}